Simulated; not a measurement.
{"material": "amorphous Si₅₀B₃₀K₂₀ oxide", "nominal_atomic_percent": {"B": 11.76, "K": 7.84, "O": 60.78, "Si": 19.61}, "how_its_cells_were_made": "The learned potential PET-MAD-S 1.6 cooled 6 melts of about 102 atoms (starting temperature 3900 to 4300 K) at 110 to 120 K/ps, with its pressure corrected to DFT's, to 45% of their starting temperature, and then to 300 K in a few ps. VASP, in r²SCAN+rVV10 without spin, then relaxed each glass's atoms and volume at 0 K. Springs kept the hot anions from pairing. So fast a quench leaves more disorder than a real glass has, and the composition may really crystallise or unmix.", "cell": "Number 1 of 6. One cell's values scatter about the glass's.", "atoms_in_the_cell": {"B": 12, "K": 8, "O": 62, "Si": 20}, "structure": {"method": "A learned potential's quench, last relaxed in r²SCAN+rVV10 by our DFT code.", "cubic_cell_side_angstrom": 11.322, "positions_angstrom": {"B": [[6.9, 9.83, 5.1], [10.27, 7.39, 5.06], [5.5, 6.39, 10.17], [9.78, 2.34, 1.98], [4.13, 5.53, 0.7], [2.35, 8.42, 10.71], [5.44, 6.47, 3.47], [3.45, 10.68, 11.15], [0.21, 4.06, 2.37], [6.9, 1.49, 7.77], [8.39, 11.08, 6.76], [10.48, 0.98, 3.98]], "K": [[5.8, 9.69, 8.41], [3.98, 1.88, 9.46], [10.58, 1.85, 7.72], [10.71, 9.36, 9.08], [7.59, 3.37, 10.73], [0.81, 10.32, 1.48], [0.59, 2.16, 10.58], [10.84, 6.22, 11.15]], "O": [[2.58, 8.44, 5.26], [6.77, 9.35, 0.59], [10.68, 6.11, 8.29], [8.16, 0.91, 7.42], [2.98, 7.53, 9.75], [6.72, 6.86, 3.55], [3.76, 4.13, 7.54], [2.4, 5.38, 3.93], [8.81, 3.01, 2.85], [5.82, 0.85, 8.09], [8.78, 4.74, 7.15], [6.13, 5.12, 6.78], [5.19, 5.14, 3.22], [1.07, 8.34, 10.97], [3.38, 3.19, 3.01], [2.53, 0.29, 11.14], [9.15, 1.73, 0.83], [6.34, 7.39, 9.81], [0.8, 3.42, 3.44], [8.27, 8.4, 8.26], [8.75, 8.01, 10.84], [1.23, 4.77, 6.96], [5.56, 9.83, 4.83], [2.95, 5.9, 1.28], [7.62, 3.46, 5.24], [3.29, 9.3, 11.24], [5.89, 2.7, 2.43], [1.48, 7.31, 7.56], [10.6, 8.72, 4.99], [8.59, 8.04, 2.08], [7.42, 0.35, 10.86], [4.7, 0.85, 3.89], [7.0, 2.91, 7.82], [4.58, 4.24, 0.85], [9.7, 10.66, 6.62], [7.31, 1.18, 4.04], [7.31, 10.42, 6.24], [11.17, 11.2, 4.44], [4.12, 6.75, 7.48], [4.4, 7.35, 3.62], [0.9, 10.09, 6.58], [3.15, 9.2, 7.7], [11.07, 6.5, 5.7], [4.91, 6.44, 0.08], [1.91, 7.7, 2.84], [9.17, 6.95, 4.39], [9.7, 1.69, 4.9], [10.54, 1.27, 2.68], [3.28, 10.92, 5.7], [9.96, 3.79, 9.42], [4.86, 11.03, 10.97], [10.71, 3.43, 1.52], [8.39, 5.89, 9.49], [9.23, 10.3, 0.84], [0.55, 5.4, 2.1], [5.25, 5.31, 9.34], [10.05, 0.37, 10.04], [2.49, 3.12, 5.49], [7.78, 9.21, 4.27], [6.2, 0.14, 1.89], [3.48, 9.84, 3.3], [1.82, 2.41, 8.06]], "Si": [[1.95, 6.1, 2.54], [4.28, 10.73, 4.44], [2.27, 3.75, 4.05], [10.88, 10.16, 5.64], [2.45, 9.68, 6.32], [0.46, 6.15, 7.11], [8.33, 8.95, 0.76], [6.04, 1.21, 3.05], [9.05, 0.38, 11.25], [4.75, 3.82, 2.43], [6.27, 10.89, 0.38], [7.38, 4.05, 6.74], [4.84, 5.31, 7.75], [3.12, 8.31, 3.74], [2.94, 7.64, 8.16], [7.95, 7.47, 9.47], [8.04, 7.78, 3.57], [9.47, 5.03, 8.6], [8.36, 2.42, 4.26], [2.3, 3.53, 7.08]]}}, "density": {"method": "The volume that VASP's r²SCAN+rVV10 gave after the learned potential's quench.", "known_error": "It was 4% from the measured density (root mean square) in 45 oxide glasses and dense films.", "g_per_cm3": 2.28}, "thermal_conductivity": {"method": "Calculated by the harmonic theory of Allen and Feldman, in r²SCAN+rVV10 without spin, by our plane-wave PAW DFT code. That relaxed the cell's atoms again at its volume, to 0.003 eV/Å, and found its force constants by perturbation theory, at 500 eV and Γ. They were interpolated to 4×4×4 wavevectors, with the long-ranged forces of the Born charges. A mode's diffusivity sums its couplings to the others by the heat flux, and we gave that sum's delta function a Gaussian's standard deviation of 1.5 meV, which is four spacings of the lower half of the modes. The modes have Bose–Einstein statistics, and the structure is frozen at every temperature. Anharmonicity, the long free paths of sound waves, any electrons' heat and a film's interfaces are left out.", "known_error": "It usually reads low, and it failed its check on films. For about 55 bulk oxide glasses at room temperature, it gave a median 0.8 of the measured value, and 0.65 to 1.1 for eight in ten. About a quarter of those were measured as diffusivities, which we multiplied by our own heat capacities. For 19 oxide and nitride films the median was 0.8 too, but that range was 0.5 to 1.6, and it predicted the changes between one laboratory's films no better than assuming none. In–Zn and In–Ga–Zn oxides read 0.45 to 0.75, and no oxide of Hf or Zr could be checked. Other temperatures are nearly unchecked, and the cold values can be much lower still, as Si₃N₄'s was at 100 K.", "cautions": ["Some of these results are doubtful; see the notes after them."], "at_300_k_w_per_m_k": 0.694, "along_x_y_and_z_at_300_k_w_per_m_k": [0.84, 0.686, 0.558], "by_temperature_w_per_m_k": {"100 K": 0.382, "150 K": 0.499, "200 K": 0.583, "250 K": 0.646, "300 K": 0.694, "400 K": 0.764, "500 K": 0.809, "600 K": 0.84}, "notes_on_the_results": {"cautions": ["In this cell, some interpolated modes away from Γ are imaginary, and are left out."]}}, "dielectric_response": {"method": "Perturbation theory in r²SCAN+rVV10 by our DFT code, on a shifted 2×2×2 mesh, with the ions' part from the harmonic modes at Γ. One soft mode can dominate that part in a cell.", "known_error": "These weren't themselves checked against measurements. In 356 oxide cells both constants were a median 2% above those of a method in VASP, whose static constant erred by about 25% against measured oxides. That one was 1.6 to 1.8 times too high for five of nine films with much La or Zr, and only 0.4 to 0.6 of the four highest measured constants, those of Nb₂O₅, SrTa₂O₆, LaLuO₃ and a bismuth borate.", "electronic_dielectric_constant": 2.23, "static_dielectric_constant": 5.01, "mean_born_charges_e": {"B": 2.23, "K": 1.18, "O": -1.6, "Si": 3.15}}, "run_times": ["r²SCAN+rVV10 relaxation, perturbation theory with a field and Allen–Feldman sums in our DFT code (102 atoms): 464 s on 16 vCPUs (AMD EPYC)."]}